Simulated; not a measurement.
{"formula": "Ag4Te2SeS5", "space_group": "Amm2", "property": "Bader charges", "method": {"name": "r²SCAN+rVV10, with Bader's analysis of the density", "program": "our DFT code", "known_error": "In our tests on over 100 crystals, our DFT code's and VASP's mean charges of an element differed by 0.01 e in the median, and by about 0.3 e at most, in perchlorates, where our DFT code's match a calculation with all the electrons."}, "notes": ["Sites are numbered by element in the order of the structure's list, and are given only where an element's atoms differ by 0.05 e or more.", "A Bader charge is not an oxidation state: in a salt it's usually smaller, and in an alloy it also counts how the atoms share the space.", "Our own script averages the atoms' charges, and gives any maximum of the density on a bond between two like atoms of a non-metal or metalloid to those atoms.", "Electrons between the atoms, as in an electride, count as an atom's unless the density has a maximum there.", "The values leave out spin–orbit coupling."], "caution": "The crystal's structure or ground state is in some doubt; see the notes after the results.", "values": {"mean_charges_e": {"Ag": 0.43, "Te": 0.95, "Se": -0.47, "S": -0.63}, "charges_of_unlike_sites_e": {"Ag1": 0.47, "Ag2": 0.39}, "mean_basin_volumes_Å3": {"Ag": 21.0, "Te": 25.4, "Se": 24.6, "S": 26.5}}, "structure": {"cell": {"a": 7.75, "b": 17.143, "c": 4.435}, "sites": [["Ag", "4c", 0.2828, 0, 0], ["Ag", "4d", 0, 0.1099, 0.3215], ["Te", "4e", 0.5, 0.1581, 0.3981], ["Se", "2a", 0, 0, 0.7021], ["S", "2b", 0.5, 0, 0.4476], ["S", "8f", 0.2687, 0.1499, 0.0469]], "relaxed_in": "r²SCAN+rVV10", "starting_structure": "a calculated one from the Alexandria database"}, "ground_state": {"method": "r²SCAN+rVV10", "program": "our DFT code", "energy_above_hull_meV_per_atom": 85, "magnetic_order": "none"}, "notes_on_the_results": {"notes": ["The remaining notes are on the crystal's structure and ground state.", "The crystal's relaxation moved far from the starting structure."]}, "run_times": {"this_property": ["Our DFT code, r²SCAN+rVV10 single point with Bader charges (12 atoms, 360 k-points): 28 s on 16 vCPUs (AMD EPYC)."]}}